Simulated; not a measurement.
{"formula": "MnRh2IrS8", "space_group": "P2/m", "property": "Bader charges", "method": {"name": "r²SCAN, with Bader's analysis of the density", "program": "our DFT code", "known_error": "In our tests on over 100 crystals, our DFT code's and VASP's mean charges of an element differed by 0.01 e in the median, and by about 0.3 e at most, in perchlorates, where our DFT code's match a calculation with all the electrons."}, "notes": ["Sites are numbered by element in the order of the structure's list, and are given only where an element's atoms differ by 0.05 e or more.", "A Bader charge is not an oxidation state: in a salt it's usually smaller, and in an alloy it also counts how the atoms share the space.", "Our own script averages the atoms' charges, and gives any maximum of the density on a bond between two like atoms of a non-metal or metalloid to those atoms.", "Electrons between the atoms, as in an electride, count as an atom's unless the density has a maximum there.", "The values leave out spin–orbit coupling.", "The remaining notes are on the crystal's structure and ground state.", "Without a U, r²SCAN can turn an insulating sulfide or selenide with moments into a metal, as r²SCAN did GaV₄S₈ in our tests, though most such metals had no gap in HSE06 either."], "caution": "The crystal's structure or ground state is in some doubt; see the notes after the results.", "structure": {"cell": {"a": 4.701, "b": 7.126, "c": 5.615, "beta": 90.5}, "sites": [["Mn", "1a", 0, 0, 0], ["Rh", "2l", 0.5, 0.2456, 0.5], ["Ir", "1b", 0, 0.5, 0], ["S", "2m", 0.1979, 0, 0.635], ["S", "2n", 0.2073, 0.5, 0.6219], ["S", "4o", 0.2748, 0.2404, 0.1241]], "relaxed_in": "r²SCAN", "starting_structure": "a calculated one from the Alexandria database"}, "values": {"mean_charges_e": {"Mn": 1.0, "Rh": 0.55, "Ir": 0.61, "S": -0.34}, "charges_of_unlike_sites_e": {"S1": -0.34, "S2": -0.24, "S3": -0.39}, "mean_basin_volumes_Å3": {"Mn": 9.1, "Rh": 14.0, "Ir": 15.5, "S": 16.9}}, "ground_state": {"method": "r²SCAN", "program": "our DFT code", "energy_above_hull_meV_per_atom": 128, "magnetic_order": "antiferromagnetic", "kind_of_order_is_decided_in_this_method": false}, "notes_on_the_results": {"notes": ["The remaining notes are on the crystal's structure and ground state.", "The magnetic order is undecided, since the lowest states are too close to rank with confidence. Only some starts reach its moments, and DFT often gives such a metal moments that the real one lacks, so this one's may not be real."]}, "run_times": {"this_property": ["Our DFT code, r²SCAN single point with Bader charges (24 atoms, 240 k-points, spin-polarised): 1.8 min on 16 vCPUs (AMD EPYC)."]}}